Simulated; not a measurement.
{"material": "amorphous In₂Si₂O₇ on GaN", "family": "amorphous insulators on GaN and silicon carbide", "design": {"channel": "GaN", "host": "In", "guest": "Si", "share": 0.5, "nitrogen": 0}, "what": "one periodic stack of amorphous In₂Si₂O₇ and GaN(0001), with two interfaces", "formula": "Ga120In22H18N120O86Si22", "method": "Quenched from the melt with the learned potential PET-MAD, and partly relaxed in r²SCAN with the channel's inner planes held. The barriers use this stack's line-up, HSE06 edges for the channel, and dielectric-dependent PBE0 edges for the vibrating glass. The channel is two mirrored halves, whose backs are capped with hydrogen and face each other across a gap.", "check_against_measurements": {"summary": "Barriers for holes were compared with 18 photoemission values from three groups, mostly of simple oxides on GaN. A change of insulator within one group's values was 0.63 eV off, against 1.03 eV for predicting no change, but among the metal oxides alone it was hardly better than predicting no change. Barriers for electrons failed the same check (1.6 eV off, no better than no change), and oxynitrides, the interface's own dipole and the other properties are unchecked.", "properties": {"barrier for holes": {"bar": "missed, with an error in a change of 0.63 eV, where 0.5 was allowed and predicting no change gives 1.03", "least_change_taken_as_resolved": "0.65 eV"}}, "failed": {"barrier for electrons": "an error in a change of 1.63 eV, against a bar of 0.50 and 1.60 for predicting no change"}}, "known_limit": "Against 12 measured cases on GaN and SiC, ten of this method's conduction edges were within about 0.8 eV, as often high as low. MgO's was about 3 eV too low, and that of an oxide of Al and Ti 1.5 eV too high. So a change in the barrier for electrons between insulators was no better than predicting none.", "caveats": ["By our own rule, a cell is partly crystallised if its cations' strongest Bragg peak is over half a perfect crystal's. Glassy ones have 0.15 to 0.4 of it, and some lie between.", "The hybrid's gaps of these glasses can miss those of real films by about 2 eV either way. Silica's is 9.9 eV against a measured 8.9 (Afanas'ev and Stesmans, 2000), and MgO's barriers on GaN are 2.3 eV for holes and 0.1 for electrons, against a measured 1.2 and 2.8 (Supardan and colleagues, 2019)."], "against_photoemission": "This very pair wasn't compared. In the check's SiO₂ on GaN, the barrier for holes is within 0.1 eV of the median of 2 series of measurements (whose values span 1.2 eV). This design may miss by another amount.", "quench_ps": 13.8, "partly_crystallised": false, "strongest_bragg_peak_of_the_cations": 0.184, "barriers_ev": {"electrons": -0.362, "holes": 2.409}, "r2scan_gap_at_one_k_point_ev": 1.784, "largest_force_left_ev_angstrom": 0.15, "structure_from_learned_potential": {"lattice_angstrom": [[9.567, 5.524, 0.0], [-9.567, 5.524, 0.0], [0.0, 0.0, 49.631]], "sites_fractional": [["Ga", 0.9954, 0.4939, 0.5662], ["Ga", 0.1614, 0.8283, 0.567], ["Ga", 0.9952, 0.9961, 0.5657], ["Ga", 0.1587, 0.3259, 0.5634], ["Ga", 0.3263, 0.6578, 0.5661], ["Ga", 0.3283, 0.1657, 0.5657], ["Ga", 0.4967, 0.4931, 0.5652], ["Ga", 0.6621, 0.8266, 0.5633], ["Ga", 0.4951, 0.9949, 0.5647], ["Ga", 0.6644, 0.3293, 0.5647], ["Ga", 0.8307, 0.6623, 0.5668], ["Ga", 0.8297, 0.1639, 0.5634], ["N", 0.161, 0.6617, 0.5531], ["N", 0.3273, 0.9973, 0.5535], ["N", 0.1613, 0.1601, 0.5516], ["N", 0.3308, 0.4939, 0.5527], ["N", 0.4928, 0.825, 0.5521], ["N", 0.4978, 0.3287, 0.5524], ["N", 0.663, 0.6589, 0.5525], ["N", 0.8296, 0.9967, 0.5521], ["N", 0.6606, 0.161, 0.5513], ["N", 0.8319, 0.4984, 0.5526], ["N", 0.9961, 0.829, 0.5531], ["N", 0.994, 0.3308, 0.5508], ["Ga", 0.1656, 0.666, 0.5137], ["Ga", 0.3321, 0.9996, 0.5137], ["Ga", 0.1659, 0.1654, 0.5129], ["Ga", 0.3335, 0.4998, 0.5132], ["Ga", 0.4986, 0.8321, 0.5131], ["Ga", 0.4998, 0.3326, 0.5131], ["Ga", 0.6667, 0.6651, 0.5132], ["Ga", 0.8336, 0.0001, 0.5129], ["Ga", 0.6657, 0.166, 0.5127], ["Ga", 0.8338, 0.5004, 0.5135], ["Ga", 0.9997, 0.8326, 0.5138], ["Ga", 0.9991, 0.3337, 0.5124], ["N", 0.0, 0.5, 0.5001], ["N", 0.1667, 0.8333, 0.5001], ["N", 0.0, 0.0, 0.5001], ["N", 0.1667, 0.3333, 0.5001], ["N", 0.3333, 0.6667, 0.5001], ["N", 0.3333, 0.1667, 0.5001], ["N", 0.5, 0.5, 0.5001], ["N", 0.6667, 0.8333, 0.5001], ["N", 0.5, 0.0, 0.5001], ["N", 0.6667, 0.3333, 0.5001], ["N", 0.8333, 0.6667, 0.5001], ["N", 0.8333, 0.1667, 0.5001], ["Ga", 0.0, 0.5, 0.4607], ["Ga", 0.1667, 0.8333, 0.4607], ["Ga", 0.0, 0.0, 0.4607], ["Ga", 0.1667, 0.3333, 0.4607], ["Ga", 0.3333, 0.6667, 0.4607], ["Ga", 0.3333, 0.1667, 0.4607], ["Ga", 0.5, 0.5, 0.4607], ["Ga", 0.6667, 0.8333, 0.4607], ["Ga", 0.5, 0.0, 0.4607], ["Ga", 0.6667, 0.3333, 0.4607], ["Ga", 0.8333, 0.6667, 0.4607], ["Ga", 0.8333, 0.1667, 0.4607], ["N", 0.1667, 0.6667, 0.4478], ["N", 0.3333, 1.0, 0.4478], ["N", 0.1667, 0.1667, 0.4478], ["N", 0.3333, 0.5, 0.4478], ["N", 0.5, 0.8333, 0.4478], ["N", 0.5, 0.3333, 0.4478], ["N", 0.6667, 0.6667, 0.4478], ["N", 0.8333, 1.0, 0.4478], ["N", 0.6667, 0.1667, 0.4478], ["N", 0.8333, 0.5, 0.4478], ["N", 0.0, 0.8333, 0.4478], ["N", 1.0, 0.3333, 0.4478], ["Ga", 0.1667, 0.6667, 0.4083], ["Ga", 0.3333, 1.0, 0.4083], ["Ga", 0.1667, 0.1667, 0.4083], ["Ga", 0.3333, 0.5, 0.4083], ["Ga", 0.5, 0.8333, 0.4083], ["Ga", 0.5, 0.3333, 0.4083], ["Ga", 0.6667, 0.6667, 0.4083], ["Ga", 0.8333, 1.0, 0.4083], ["Ga", 0.6667, 0.1667, 0.4083], ["Ga", 0.8333, 0.5, 0.4083], ["Ga", 0.0, 0.8333, 0.4083], ["Ga", 1.0, 0.3333, 0.4083], ["N", 0.0, 0.5, 0.3954], ["N", 0.1667, 0.8333, 0.3954], ["N", 0.0, 0.0, 0.3954], ["N", 0.1667, 0.3333, 0.3954], ["N", 0.3333, 0.6667, 0.3954], ["N", 0.3333, 0.1667, 0.3954], ["N", 0.5, 0.5, 0.3954], ["N", 0.6667, 0.8333, 0.3954], ["N", 0.5, 0.0, 0.3954], ["N", 0.6667, 0.3333, 0.3954], ["N", 0.8333, 0.6667, 0.3954], ["N", 0.8333, 0.1667, 0.3954], ["Ga", 0.0, 0.5, 0.356], ["Ga", 0.1667, 0.8333, 0.356], ["Ga", 0.0, 0.0, 0.356], ["Ga", 0.1667, 0.3333, 0.356], ["Ga", 0.3333, 0.6667, 0.356], ["Ga", 0.3333, 0.1667, 0.356], ["Ga", 0.5, 0.5, 0.356], ["Ga", 0.6667, 0.8333, 0.356], ["Ga", 0.5, 0.0, 0.356], ["Ga", 0.6667, 0.3333, 0.356], ["Ga", 0.8333, 0.6667, 0.356], ["Ga", 0.8333, 0.1667, 0.356], ["N", 0.1667, 0.6667, 0.3431], ["N", 0.3333, 1.0, 0.3431], ["N", 0.1667, 0.1667, 0.3431], ["N", 0.3333, 0.5, 0.3431], ["N", 0.5, 0.8333, 0.3431], ["N", 0.5, 0.3333, 0.3431], ["N", 0.6667, 0.6667, 0.3431], ["N", 0.8333, 1.0, 0.3431], ["N", 0.6667, 0.1667, 0.3431], ["N", 0.8333, 0.5, 0.3431], ["N", 0.0, 0.8333, 0.3431], ["N", 1.0, 0.3333, 0.3431], ["H", 0.3333, 1.0, 0.3226], ["H", 0.1667, 0.1667, 0.3226], ["H", 0.3333, 0.5, 0.3226], ["H", 0.5, 0.8333, 0.3226], ["H", 0.6667, 0.6667, 0.3226], ["H", 0.6667, 0.1667, 0.3226], ["H", 0.8333, 0.5, 0.3226], ["H", 0.0, 0.8333, 0.3226], ["H", 1.0, 0.3333, 0.3226], ["Ga", 0.9971, 0.5015, 0.0012], ["Ga", 0.1694, 0.8369, 0.0005], ["Ga", 0.9994, 0.9985, 0.0014], ["Ga", 0.1667, 0.3293, 0.0012], ["Ga", 0.3294, 0.6624, 0.0003], ["Ga", 0.3365, 0.1659, 0.0011], ["Ga", 0.5014, 0.5025, 0.9978], ["Ga", 0.6702, 0.8399, 0.9994], ["Ga", 0.5062, 0.9981, 0.0008], ["Ga", 0.663, 0.3285, 0.9969], ["Ga", 0.8303, 0.6625, 0.999], ["Ga", 0.8366, 0.1732, 0.0002], ["N", 0.1667, 0.6684, 0.0128], ["N", 0.3395, 0.0006, 0.0132], ["N", 0.1657, 0.1624, 0.0134], ["N", 0.3328, 0.4974, 0.0127], ["N", 0.4976, 0.8242, 0.0136], ["N", 0.5007, 0.3362, 0.0123], ["N", 0.6676, 0.6692, 0.0118], ["N", 0.8345, 0.0036, 0.0126], ["N", 0.6697, 0.1683, 0.0142], ["N", 0.8325, 0.4996, 0.0132], ["N", 0.9988, 0.8315, 0.013], ["N", 0.0032, 0.3369, 0.0133], ["Ga", 0.1669, 0.6669, 0.0522], ["Ga", 0.3349, 0.0004, 0.0523], ["Ga", 0.1668, 0.1662, 0.0526], ["Ga", 0.3342, 0.4999, 0.052], ["Ga", 0.4999, 0.832, 0.0524], ["Ga", 0.5015, 0.3346, 0.0514], ["Ga", 0.6666, 0.6665, 0.0514], ["Ga", 0.8328, 0.0005, 0.0522], ["Ga", 0.6672, 0.1679, 0.0524], ["Ga", 0.8324, 0.4994, 0.052], ["Ga", 0.9994, 0.8324, 0.0522], ["Ga", 0.0, 0.3337, 0.0524], ["N", 0.0, 0.5, 0.0652], ["N", 0.1667, 0.8333, 0.0652], ["N", 0.0, 0.0, 0.0652], ["N", 0.1667, 0.3333, 0.0652], ["N", 0.3333, 0.6667, 0.0652], ["N", 0.3333, 0.1667, 0.0652], ["N", 0.5, 0.5, 0.0652], ["N", 0.6667, 0.8333, 0.0652], ["N", 0.5, 0.0, 0.0652], ["N", 0.6667, 0.3333, 0.0652], ["N", 0.8333, 0.6667, 0.0652], ["N", 0.8333, 0.1667, 0.0652], ["Ga", 0.0, 0.5, 0.1047], ["Ga", 0.1667, 0.8333, 0.1047], ["Ga", 0.0, 0.0, 0.1047], ["Ga", 0.1667, 0.3333, 0.1047], ["Ga", 0.3333, 0.6667, 0.1047], ["Ga", 0.3333, 0.1667, 0.1047], ["Ga", 0.5, 0.5, 0.1047], ["Ga", 0.6667, 0.8333, 0.1047], ["Ga", 0.5, 0.0, 0.1047], ["Ga", 0.6667, 0.3333, 0.1047], ["Ga", 0.8333, 0.6667, 0.1047], ["Ga", 0.8333, 0.1667, 0.1047], ["N", 0.1667, 0.6667, 0.1176], ["N", 0.3333, 1.0, 0.1176], ["N", 0.1667, 0.1667, 0.1176], ["N", 0.3333, 0.5, 0.1176], ["N", 0.5, 0.8333, 0.1176], ["N", 0.5, 0.3333, 0.1176], ["N", 0.6667, 0.6667, 0.1176], ["N", 0.8333, 1.0, 0.1176], ["N", 0.6667, 0.1667, 0.1176], ["N", 0.8333, 0.5, 0.1176], ["N", 0.0, 0.8333, 0.1176], ["N", 1.0, 0.3333, 0.1176], ["Ga", 0.1667, 0.6667, 0.157], ["Ga", 0.3333, 1.0, 0.157], ["Ga", 0.1667, 0.1667, 0.157], ["Ga", 0.3333, 0.5, 0.157], ["Ga", 0.5, 0.8333, 0.157], ["Ga", 0.5, 0.3333, 0.157], ["Ga", 0.6667, 0.6667, 0.157], ["Ga", 0.8333, 1.0, 0.157], ["Ga", 0.6667, 0.1667, 0.157], ["Ga", 0.8333, 0.5, 0.157], ["Ga", 0.0, 0.8333, 0.157], ["Ga", 1.0, 0.3333, 0.157], ["N", 0.0, 0.5, 0.1699], ["N", 0.1667, 0.8333, 0.1699], ["N", 0.0, 0.0, 0.1699], ["N", 0.1667, 0.3333, 0.1699], ["N", 0.3333, 0.6667, 0.1699], ["N", 0.3333, 0.1667, 0.1699], ["N", 0.5, 0.5, 0.1699], ["N", 0.6667, 0.8333, 0.1699], ["N", 0.5, 0.0, 0.1699], ["N", 0.6667, 0.3333, 0.1699], ["N", 0.8333, 0.6667, 0.1699], ["N", 0.8333, 0.1667, 0.1699], ["Ga", 0.0, 0.5, 0.2093], ["Ga", 0.1667, 0.8333, 0.2093], ["Ga", 0.0, 0.0, 0.2093], ["Ga", 0.1667, 0.3333, 0.2093], ["Ga", 0.3333, 0.6667, 0.2093], ["Ga", 0.3333, 0.1667, 0.2093], ["Ga", 0.5, 0.5, 0.2093], ["Ga", 0.6667, 0.8333, 0.2093], ["Ga", 0.5, 0.0, 0.2093], ["Ga", 0.6667, 0.3333, 0.2093], ["Ga", 0.8333, 0.6667, 0.2093], ["Ga", 0.8333, 0.1667, 0.2093], ["N", 0.1667, 0.6667, 0.2222], ["N", 0.3333, 1.0, 0.2222], ["N", 0.1667, 0.1667, 0.2222], ["N", 0.3333, 0.5, 0.2222], ["N", 0.5, 0.8333, 0.2222], ["N", 0.5, 0.3333, 0.2222], ["N", 0.6667, 0.6667, 0.2222], ["N", 0.8333, 1.0, 0.2222], ["N", 0.6667, 0.1667, 0.2222], ["N", 0.8333, 0.5, 0.2222], ["N", 0.0, 0.8333, 0.2222], ["N", 1.0, 0.3333, 0.2222], ["H", 0.3333, 1.0, 0.2428], ["H", 0.1667, 0.1667, 0.2428], ["H", 0.3333, 0.5, 0.2428], ["H", 0.5, 0.8333, 0.2428], ["H", 0.6667, 0.6667, 0.2428], ["H", 0.6667, 0.1667, 0.2428], ["H", 0.8333, 0.5, 0.2428], ["H", 0.0, 0.8333, 0.2428], ["H", 1.0, 0.3333, 0.2428], ["O", 0.7289, 0.4155, 0.8663], ["Si", 0.8636, 0.2038, 0.662], ["In", 0.5953, 0.3844, 0.6758], ["O", 0.4889, 0.974, 0.6012], ["In", 0.3262, 0.8115, 0.6243], ["In", 0.1368, 0.4751, 0.9458], ["O", 0.0376, 0.6196, 0.7049], ["O", 0.8454, 0.2534, 0.7999], ["O", 0.2754, 0.4419, 0.8733], ["In", 0.0399, 0.3422, 0.8178], ["Si", 0.1589, 0.88, 0.7893], ["O", 0.1341, 0.7365, 0.8041], ["O", 0.6947, 0.5465, 0.9095], ["O", 0.3714, 0.9639, 0.6547], ["O", 0.5561, 0.1633, 0.8373], ["O", 0.5665, 0.9251, 0.8333], ["O", 0.8691, 0.2267, 0.6945], ["O", 0.2979, 0.7648, 0.6989], ["O", 0.7111, 0.8238, 0.961], ["Si", 0.2243, 0.8959, 0.9343], ["In", 0.5028, 0.3375, 0.9441], ["O", 0.3314, 0.9892, 0.7916], ["Si", 0.0633, 0.6594, 0.8933], ["In", 0.9978, 0.8307, 0.6257], ["O", 0.8221, 0.1885, 0.9633], ["O", 0.847, 0.708, 0.6996], ["O", 0.293, 0.633, 0.6026], ["O", 0.7415, 0.1152, 0.8645], ["Si", 0.5793, 0.048, 0.8526], ["O", 0.3157, 0.3144, 0.9164], ["Si", 0.7437, 0.7328, 0.6796], ["O", 0.9603, 0.9774, 0.8499], ["O", 0.0858, 0.1888, 0.8114], ["O", 0.0776, 0.3852, 0.9089], ["In", 0.7283, 0.9002, 0.8431], ["O", 0.1972, 0.5365, 0.8144], ["Si", 0.0042, 0.026, 0.8178], ["O", 0.0091, 0.3626, 0.8593], ["O", 0.1393, 0.3099, 0.9642], ["O", 0.1872, 0.8814, 0.9652], ["In", 0.6539, 0.974, 0.6208], ["O", 0.1151, 0.3041, 0.5985], ["O", 0.4869, 0.291, 0.6435], ["Si", 0.212, 0.6509, 0.793], ["In", 0.8453, 0.5378, 0.9408], ["O", 0.1737, 0.9973, 0.919], ["O", 0.5805, 0.2847, 0.9105], ["In", 0.8009, 0.7165, 0.8848], ["O", 0.1347, 0.7396, 0.921], ["O", 0.0188, 0.2565, 0.6503], ["O", 0.5912, 0.043, 0.7817], ["O", 0.2952, 0.3657, 0.6387], ["O", 0.7461, 0.2505, 0.7385], ["O", 0.6808, 0.7128, 0.8558], ["O", 0.9904, 0.5105, 0.9636], ["Si", 0.1581, 0.6892, 0.6797], ["Si", 0.6812, 0.3535, 0.741], ["O", 0.9843, 0.9972, 0.9625], ["Si", 0.1403, 0.455, 0.8797], ["O", 0.8277, 0.8094, 0.6516], ["O", 0.1656, 0.6154, 0.8783], ["O", 0.5126, 0.809, 0.9107], ["O", 0.4856, 0.4024, 0.8745], ["In", 0.1122, 0.1626, 0.6268], ["In", 0.5059, 0.7026, 0.9442], ["O", 0.9915, 0.9897, 0.6027], ["O", 0.6207, 0.5818, 0.6656], ["O", 0.5085, 0.4826, 0.604], ["In", 0.1614, 0.458, 0.6272], ["Si", 0.408, 0.3391, 0.6225], ["O", 0.4769, 0.9863, 0.8789], ["O", 0.2753, 0.0475, 0.6954], ["O", 0.829, 0.6682, 0.6041], ["In", 0.4371, 0.0717, 0.717], ["O", 0.5547, 0.2949, 0.7173], ["Si", 0.8615, 0.8513, 0.9484], ["O", 0.8752, 0.8634, 0.9161], ["In", 0.5374, 0.865, 0.6815], ["In", 0.1046, 0.9834, 0.879], ["O", 0.3135, 0.6491, 0.9622], ["In", 0.1887, 0.7388, 0.7375], ["Si", 0.8155, 0.3164, 0.6129], ["O", 0.3217, 0.2093, 0.6016], ["O", 0.9678, 0.4492, 0.6038], ["Si", 0.4277, 0.9313, 0.7781], ["O", 0.6175, 0.338, 0.7707], ["O", 0.2288, 0.1818, 0.8691], ["O", 0.1559, 0.8164, 0.6044], ["O", 0.3779, 0.7747, 0.7883], ["O", 0.5704, 0.9588, 0.9686], ["O", 0.6684, 0.8006, 0.6959], ["O", 0.7493, 0.0402, 0.6573], ["In", 0.6457, 0.2372, 0.8016], ["O", 0.4819, 0.5156, 0.9602], ["O", 0.4954, 0.7943, 0.6434], ["Si", 0.3233, 0.33, 0.8834], ["O", 0.6538, 0.0844, 0.9211], ["O", 0.0826, 0.9474, 0.8065], ["O", 0.6868, 0.4567, 0.9681], ["O", 0.1142, 0.8504, 0.7582], ["O", 0.9275, 0.5144, 0.9042], ["O", 0.802, 0.5126, 0.7344], ["Si", 0.5068, 0.9521, 0.9091], ["Si", 0.6604, 0.112, 0.9537], ["O", 0.8427, 0.9611, 0.8051], ["O", 0.1149, 0.8007, 0.6673], ["O", 0.1502, 0.0203, 0.6476], ["O", 0.6888, 0.331, 0.6011], ["O", 0.1531, 0.5848, 0.7636], ["O", 0.1682, 0.6021, 0.6554], ["O", 0.6677, 0.8208, 0.6], ["O", 0.7992, 0.4607, 0.6823], ["O", 0.88, 0.7231, 0.9609], ["O", 0.8061, 0.2943, 0.6453], ["O", 0.584, 0.1963, 0.9649], ["In", 0.6588, 0.6664, 0.6244], ["O", 0.395, 0.9206, 0.7455], ["Si", 0.6186, 0.4056, 0.8885], ["Si", 0.7627, 0.1415, 0.7187], ["In", 0.8238, 0.3104, 0.8811], ["O", 0.8128, 0.0582, 0.738], ["O", 0.3306, 0.1883, 0.9647], ["Si", 0.8695, 0.5763, 0.705], ["Si", 0.2395, 0.9726, 0.6663], ["In", 0.7946, 0.073, 0.7777], ["O", 0.3849, 0.95, 0.9277], ["In", 0.1646, 0.1626, 0.9423], ["O", 0.8055, 0.1694, 0.6009], ["O", 0.604, 0.0433, 0.7054], ["O", 0.0151, 0.7593, 0.8771]]}, "structure_after_r2scan": {"lattice_angstrom": [[9.567, 5.524, 0.0], [-9.567, 5.524, 0.0], [0.0, 0.0, 49.631]], "sites_fractional": [["Ga", 0.9994, 0.4972, 0.5661], ["Ga", 0.166, 0.8316, 0.567], ["Ga", 0.9995, 0.9995, 0.5658], ["Ga", 0.1626, 0.3293, 0.5635], ["Ga", 0.3305, 0.6613, 0.5661], ["Ga", 0.3327, 0.1697, 0.5659], ["Ga", 0.5011, 0.4967, 0.5651], ["Ga", 0.6658, 0.8297, 0.5634], ["Ga", 0.4993, 0.9982, 0.5647], ["Ga", 0.6689, 0.3322, 0.565], ["Ga", 0.8354, 0.6657, 0.5667], ["Ga", 0.8335, 0.1673, 0.5634], ["N", 0.1648, 0.6646, 0.5532], ["N", 0.3315, 0.0009, 0.5537], ["N", 0.1656, 0.1638, 0.5518], ["N", 0.3347, 0.4972, 0.5528], ["N", 0.4967, 0.8281, 0.5522], ["N", 0.5022, 0.3319, 0.5526], ["N", 0.6673, 0.6623, 0.5526], ["N", 0.8334, 0.9999, 0.5523], ["N", 0.6647, 0.1643, 0.5515], ["N", 0.8356, 0.5012, 0.5527], ["N", 0.0004, 0.8324, 0.5532], ["N", 0.9978, 0.3337, 0.551], ["Ga", 0.166, 0.6664, 0.5136], ["Ga", 0.3326, 0.0001, 0.5137], ["Ga", 0.1665, 0.1659, 0.5129], ["Ga", 0.3339, 0.5002, 0.5132], ["Ga", 0.499, 0.8324, 0.513], ["Ga", 0.5003, 0.3329, 0.5132], ["Ga", 0.6672, 0.6656, 0.5131], ["Ga", 0.8341, 0.0005, 0.5129], ["Ga", 0.6661, 0.1664, 0.5127], ["Ga", 0.8342, 0.5007, 0.5134], ["Ga", 0.0002, 0.8331, 0.5137], ["Ga", 0.9996, 0.334, 0.5124], ["N", 0.0, 0.5, 0.5001], ["N", 0.1667, 0.8333, 0.5001], ["N", 0.0, 0.0, 0.5001], ["N", 0.1667, 0.3333, 0.5001], ["N", 0.3333, 0.6667, 0.5001], ["N", 0.3333, 0.1667, 0.5001], ["N", 0.5, 0.5, 0.5001], ["N", 0.6667, 0.8333, 0.5001], ["N", 0.5, 0.0, 0.5001], ["N", 0.6667, 0.3333, 0.5001], ["N", 0.8333, 0.6667, 0.5001], ["N", 0.8333, 0.1667, 0.5001], ["Ga", 0.0, 0.5, 0.4607], ["Ga", 0.1667, 0.8333, 0.4607], ["Ga", 0.0, 0.0, 0.4607], ["Ga", 0.1667, 0.3333, 0.4607], ["Ga", 0.3333, 0.6667, 0.4607], ["Ga", 0.3333, 0.1667, 0.4607], ["Ga", 0.5, 0.5, 0.4607], ["Ga", 0.6667, 0.8333, 0.4607], ["Ga", 0.5, 0.0, 0.4607], ["Ga", 0.6667, 0.3333, 0.4607], ["Ga", 0.8333, 0.6667, 0.4607], ["Ga", 0.8333, 0.1667, 0.4607], ["N", 0.1667, 0.6667, 0.4478], ["N", 0.3333, 1.0, 0.4478], ["N", 0.1667, 0.1667, 0.4478], ["N", 0.3333, 0.5, 0.4478], ["N", 0.5, 0.8333, 0.4478], ["N", 0.5, 0.3333, 0.4478], ["N", 0.6667, 0.6667, 0.4478], ["N", 0.8333, 1.0, 0.4478], ["N", 0.6667, 0.1667, 0.4478], ["N", 0.8333, 0.5, 0.4478], ["N", 0.0, 0.8333, 0.4478], ["N", 1.0, 0.3333, 0.4478], ["Ga", 0.1667, 0.6667, 0.4083], ["Ga", 0.3333, 1.0, 0.4083], ["Ga", 0.1667, 0.1667, 0.4083], ["Ga", 0.3333, 0.5, 0.4083], ["Ga", 0.5, 0.8333, 0.4083], ["Ga", 0.5, 0.3333, 0.4083], ["Ga", 0.6667, 0.6667, 0.4083], ["Ga", 0.8333, 1.0, 0.4083], ["Ga", 0.6667, 0.1667, 0.4083], ["Ga", 0.8333, 0.5, 0.4083], ["Ga", 0.0, 0.8333, 0.4083], ["Ga", 1.0, 0.3333, 0.4083], ["N", 0.0, 0.5, 0.3954], ["N", 0.1667, 0.8333, 0.3954], ["N", 0.0, 0.0, 0.3954], ["N", 0.1667, 0.3333, 0.3954], ["N", 0.3333, 0.6667, 0.3954], ["N", 0.3333, 0.1667, 0.3954], ["N", 0.5, 0.5, 0.3954], ["N", 0.6667, 0.8333, 0.3954], ["N", 0.5, 0.0, 0.3954], ["N", 0.6667, 0.3333, 0.3954], ["N", 0.8333, 0.6667, 0.3954], ["N", 0.8333, 0.1667, 0.3954], ["Ga", 0.0, 0.5, 0.356], ["Ga", 0.1667, 0.8333, 0.356], ["Ga", 0.0, 0.0, 0.356], ["Ga", 0.1667, 0.3333, 0.356], ["Ga", 0.3333, 0.6667, 0.356], ["Ga", 0.3333, 0.1667, 0.356], ["Ga", 0.5, 0.5, 0.356], ["Ga", 0.6667, 0.8333, 0.356], ["Ga", 0.5, 0.0, 0.356], ["Ga", 0.6667, 0.3333, 0.356], ["Ga", 0.8333, 0.6667, 0.356], ["Ga", 0.8333, 0.1667, 0.356], ["N", 0.1667, 0.6667, 0.3431], ["N", 0.3333, 1.0, 0.3431], ["N", 0.1667, 0.1667, 0.3431], ["N", 0.3333, 0.5, 0.3431], ["N", 0.5, 0.8333, 0.3431], ["N", 0.5, 0.3333, 0.3431], ["N", 0.6667, 0.6667, 0.3431], ["N", 0.8333, 1.0, 0.3431], ["N", 0.6667, 0.1667, 0.3431], ["N", 0.8333, 0.5, 0.3431], ["N", 0.0, 0.8333, 0.3431], ["N", 1.0, 0.3333, 0.3431], ["H", 0.3333, 1.0, 0.3226], ["H", 0.1667, 0.1667, 0.3226], ["H", 0.3333, 0.5, 0.3226], ["H", 0.5, 0.8333, 0.3226], ["H", 0.6667, 0.6667, 0.3226], ["H", 0.6667, 0.1667, 0.3226], ["H", 0.8333, 0.5, 0.3226], ["H", 0.0, 0.8333, 0.3226], ["H", 1.0, 0.3333, 0.3226], ["Ga", 0.9957, 0.5034, 0.0009], ["Ga", 0.1665, 0.8387, 0.0007], ["Ga", 0.0005, 0.0003, 0.0016], ["Ga", 0.1665, 0.3309, 0.0011], ["Ga", 0.329, 0.6657, 0.0007], ["Ga", 0.3367, 0.1688, 0.0005], ["Ga", 0.5004, 0.5083, 0.9974], ["Ga", 0.6739, 0.8402, 0.0012], ["Ga", 0.5048, 0.999, 0.001], ["Ga", 0.6656, 0.3373, 0.9972], ["Ga", 0.8235, 0.6579, 0.9966], ["Ga", 0.8352, 0.1735, 1.0], ["N", 0.1657, 0.6705, 0.0127], ["N", 0.3387, 0.0027, 0.0129], ["N", 0.1669, 0.1648, 0.0134], ["N", 0.3322, 0.5003, 0.0127], ["N", 0.5004, 0.8283, 0.0131], ["N", 0.5004, 0.3401, 0.0119], ["N", 0.6674, 0.6698, 0.012], ["N", 0.8363, 0.0068, 0.0132], ["N", 0.6682, 0.1703, 0.0136], ["N", 0.833, 0.5013, 0.0135], ["N", 0.9945, 0.83, 0.0124], ["N", 0.0022, 0.3381, 0.0128], ["Ga", 0.1663, 0.667, 0.0523], ["Ga", 0.3346, 0.0008, 0.0523], ["Ga", 0.167, 0.1664, 0.0526], ["Ga", 0.3341, 0.5001, 0.0521], ["Ga", 0.5001, 0.8325, 0.0525], ["Ga", 0.5013, 0.3351, 0.0514], ["Ga", 0.6672, 0.6661, 0.0517], ["Ga", 0.8336, 0.0014, 0.0526], ["Ga", 0.6672, 0.1682, 0.0522], ["Ga", 0.8327, 0.5002, 0.0522], ["Ga", 0.9982, 0.8316, 0.0518], ["Ga", 0.9998, 0.334, 0.0522], ["N", 0.0, 0.5, 0.0652], ["N", 0.1667, 0.8333, 0.0652], ["N", 0.0, 0.0, 0.0652], ["N", 0.1667, 0.3333, 0.0652], ["N", 0.3333, 0.6667, 0.0652], ["N", 0.3333, 0.1667, 0.0652], ["N", 0.5, 0.5, 0.0652], ["N", 0.6667, 0.8333, 0.0652], ["N", 0.5, 0.0, 0.0652], ["N", 0.6667, 0.3333, 0.0652], ["N", 0.8333, 0.6667, 0.0652], ["N", 0.8333, 0.1667, 0.0652], ["Ga", 0.0, 0.5, 0.1047], ["Ga", 0.1667, 0.8333, 0.1047], ["Ga", 0.0, 0.0, 0.1047], ["Ga", 0.1667, 0.3333, 0.1047], ["Ga", 0.3333, 0.6667, 0.1047], ["Ga", 0.3333, 0.1667, 0.1047], ["Ga", 0.5, 0.5, 0.1047], ["Ga", 0.6667, 0.8333, 0.1047], ["Ga", 0.5, 0.0, 0.1047], ["Ga", 0.6667, 0.3333, 0.1047], ["Ga", 0.8333, 0.6667, 0.1047], ["Ga", 0.8333, 0.1667, 0.1047], ["N", 0.1667, 0.6667, 0.1176], ["N", 0.3333, 1.0, 0.1176], ["N", 0.1667, 0.1667, 0.1176], ["N", 0.3333, 0.5, 0.1176], ["N", 0.5, 0.8333, 0.1176], ["N", 0.5, 0.3333, 0.1176], ["N", 0.6667, 0.6667, 0.1176], ["N", 0.8333, 1.0, 0.1176], ["N", 0.6667, 0.1667, 0.1176], ["N", 0.8333, 0.5, 0.1176], ["N", 0.0, 0.8333, 0.1176], ["N", 1.0, 0.3333, 0.1176], ["Ga", 0.1667, 0.6667, 0.157], ["Ga", 0.3333, 1.0, 0.157], ["Ga", 0.1667, 0.1667, 0.157], ["Ga", 0.3333, 0.5, 0.157], ["Ga", 0.5, 0.8333, 0.157], ["Ga", 0.5, 0.3333, 0.157], ["Ga", 0.6667, 0.6667, 0.157], ["Ga", 0.8333, 1.0, 0.157], ["Ga", 0.6667, 0.1667, 0.157], ["Ga", 0.8333, 0.5, 0.157], ["Ga", 0.0, 0.8333, 0.157], ["Ga", 1.0, 0.3333, 0.157], ["N", 0.0, 0.5, 0.1699], ["N", 0.1667, 0.8333, 0.1699], ["N", 0.0, 0.0, 0.1699], ["N", 0.1667, 0.3333, 0.1699], ["N", 0.3333, 0.6667, 0.1699], ["N", 0.3333, 0.1667, 0.1699], ["N", 0.5, 0.5, 0.1699], ["N", 0.6667, 0.8333, 0.1699], ["N", 0.5, 0.0, 0.1699], ["N", 0.6667, 0.3333, 0.1699], ["N", 0.8333, 0.6667, 0.1699], ["N", 0.8333, 0.1667, 0.1699], ["Ga", 0.0, 0.5, 0.2093], ["Ga", 0.1667, 0.8333, 0.2093], ["Ga", 0.0, 0.0, 0.2093], ["Ga", 0.1667, 0.3333, 0.2093], ["Ga", 0.3333, 0.6667, 0.2093], ["Ga", 0.3333, 0.1667, 0.2093], ["Ga", 0.5, 0.5, 0.2093], ["Ga", 0.6667, 0.8333, 0.2093], ["Ga", 0.5, 0.0, 0.2093], ["Ga", 0.6667, 0.3333, 0.2093], ["Ga", 0.8333, 0.6667, 0.2093], ["Ga", 0.8333, 0.1667, 0.2093], ["N", 0.1667, 0.6667, 0.2222], ["N", 0.3333, 1.0, 0.2222], ["N", 0.1667, 0.1667, 0.2222], ["N", 0.3333, 0.5, 0.2222], ["N", 0.5, 0.8333, 0.2222], ["N", 0.5, 0.3333, 0.2222], ["N", 0.6667, 0.6667, 0.2222], ["N", 0.8333, 1.0, 0.2222], ["N", 0.6667, 0.1667, 0.2222], ["N", 0.8333, 0.5, 0.2222], ["N", 0.0, 0.8333, 0.2222], ["N", 1.0, 0.3333, 0.2222], ["H", 0.3333, 1.0, 0.2428], ["H", 0.1667, 0.1667, 0.2428], ["H", 0.3333, 0.5, 0.2428], ["H", 0.5, 0.8333, 0.2428], ["H", 0.6667, 0.6667, 0.2428], ["H", 0.6667, 0.1667, 0.2428], ["H", 0.8333, 0.5, 0.2428], ["H", 0.0, 0.8333, 0.2428], ["H", 1.0, 0.3333, 0.2428], ["O", 0.7422, 0.4264, 0.8641], ["Si", 0.875, 0.2133, 0.6629], ["In", 0.6071, 0.3968, 0.6763], ["O", 0.4993, 0.9817, 0.6012], ["In", 0.3376, 0.8221, 0.6247], ["In", 0.1367, 0.4835, 0.9467], ["O", 0.0507, 0.6302, 0.7051], ["O", 0.8565, 0.2631, 0.8021], ["O", 0.2788, 0.4266, 0.8717], ["In", 0.0506, 0.3438, 0.8207], ["Si", 0.1559, 0.8776, 0.7894], ["O", 0.1356, 0.7345, 0.8038], ["O", 0.7689, 0.6184, 0.9025], ["O", 0.3854, 0.9767, 0.655], ["O", 0.5462, 0.174, 0.836], ["O", 0.5295, 0.9237, 0.8358], ["O", 0.8803, 0.2327, 0.6957], ["O", 0.3116, 0.7765, 0.6995], ["O", 0.7112, 0.8407, 0.9624], ["Si", 0.2166, 0.8988, 0.9349], ["In", 0.5086, 0.3565, 0.9451], ["O", 0.3275, 0.9888, 0.7933], ["Si", 0.085, 0.6621, 0.8936], ["In", 0.0095, 0.8409, 0.6257], ["O", 0.8177, 0.1825, 0.9629], ["O", 0.8637, 0.721, 0.6995], ["O", 0.3041, 0.643, 0.6029], ["O", 0.7248, 0.1224, 0.8645], ["Si", 0.5654, 0.0623, 0.8532], ["O", 0.3313, 0.3066, 0.9149], ["Si", 0.7597, 0.7463, 0.6798], ["O", 0.0075, 0.9786, 0.8542], ["O", 0.0784, 0.1784, 0.8144], ["O", 0.1009, 0.381, 0.911], ["In", 0.664, 0.8609, 0.841], ["O", 0.2054, 0.538, 0.8142], ["Si", 0.0011, 0.0156, 0.822], ["O", 0.0152, 0.3609, 0.8617], ["O", 0.1479, 0.3201, 0.964], ["O", 0.1801, 0.8883, 0.9655], ["In", 0.6651, 0.9824, 0.6207], ["O", 0.1261, 0.3137, 0.5989], ["O", 0.4995, 0.3033, 0.6439], ["Si", 0.2193, 0.6539, 0.7932], ["In", 0.8431, 0.5474, 0.9385], ["O", 0.1615, 0.9918, 0.9176], ["O", 0.6498, 0.3696, 0.9145], ["In", 0.8708, 0.8048, 0.8818], ["O", 0.1444, 0.74, 0.9223], ["O", 0.0295, 0.2641, 0.6512], ["O", 0.5982, 0.0512, 0.7849], ["O", 0.3072, 0.3766, 0.639], ["O", 0.7621, 0.266, 0.7396], ["O", 0.7101, 0.7297, 0.8557], ["O", 0.9833, 0.5124, 0.9631], ["Si", 0.1723, 0.7012, 0.6802], ["Si", 0.6959, 0.3681, 0.7417], ["O", 0.988, 0.0103, 0.9631], ["Si", 0.1519, 0.4481, 0.8816], ["O", 0.8409, 0.821, 0.6515], ["O", 0.1885, 0.6124, 0.8805], ["O", 0.5048, 0.8284, 0.91], ["O", 0.5205, 0.4493, 0.8786], ["In", 0.1244, 0.1727, 0.627], ["In", 0.5087, 0.7312, 0.9451], ["O", 0.0031, 0.9991, 0.6028], ["O", 0.6357, 0.5948, 0.6662], ["O", 0.5189, 0.4902, 0.604], ["In", 0.1726, 0.4684, 0.6273], ["Si", 0.4188, 0.3485, 0.6227], ["O", 0.4584, 0.0093, 0.8795], ["O", 0.2908, 0.0602, 0.6958], ["O", 0.8398, 0.6762, 0.6042], ["In", 0.4509, 0.084, 0.718], ["O", 0.5692, 0.307, 0.7181], ["Si", 0.8606, 0.8698, 0.9483], ["O", 0.8659, 0.9019, 0.9168], ["In", 0.5601, 0.8841, 0.6815], ["In", 0.1941, 0.0011, 0.8752], ["O", 0.3133, 0.66, 0.9626], ["In", 0.2045, 0.7481, 0.7376], ["Si", 0.8257, 0.324, 0.6133], ["O", 0.3309, 0.2176, 0.6021], ["O", 0.9774, 0.4567, 0.604], ["Si", 0.4335, 0.9411, 0.7802], ["O", 0.6328, 0.3528, 0.7714], ["O", 0.3031, 0.2003, 0.8653], ["O", 0.1661, 0.8251, 0.6046], ["O", 0.385, 0.7822, 0.7894], ["O", 0.5535, 0.9704, 0.9661], ["O", 0.6862, 0.815, 0.6964], ["O", 0.7575, 0.0505, 0.658], ["In", 0.6606, 0.255, 0.8028], ["O", 0.487, 0.5349, 0.9593], ["O", 0.5074, 0.8071, 0.6441], ["Si", 0.3556, 0.3409, 0.8827], ["O", 0.6475, 0.1059, 0.92], ["O", 0.0668, 0.9364, 0.805], ["O", 0.697, 0.4843, 0.9698], ["O", 0.1187, 0.8502, 0.7579], ["O", 0.9476, 0.516, 0.9038], ["O", 0.8159, 0.5269, 0.7349], ["Si", 0.4993, 0.9712, 0.9093], ["Si", 0.6589, 0.1254, 0.9532], ["O", 0.8339, 0.9606, 0.812], ["O", 0.13, 0.813, 0.6678], ["O", 0.1629, 0.0311, 0.6481], ["O", 0.6982, 0.337, 0.6014], ["O", 0.1677, 0.5916, 0.7632], ["O", 0.182, 0.614, 0.6558], ["O", 0.6766, 0.8273, 0.6002], ["O", 0.8106, 0.4704, 0.683], ["O", 0.8794, 0.7382, 0.9582], ["O", 0.8188, 0.304, 0.6459], ["O", 0.6, 0.2262, 0.9634], ["In", 0.6709, 0.6737, 0.6245], ["O", 0.4061, 0.936, 0.7474], ["Si", 0.6687, 0.467, 0.8877], ["Si", 0.7773, 0.1535, 0.7208], ["In", 0.8253, 0.317, 0.8819], ["O", 0.8265, 0.0728, 0.7413], ["O", 0.3336, 0.1975, 0.964], ["Si", 0.8832, 0.5882, 0.7053], ["Si", 0.2534, 0.9849, 0.6666], ["In", 0.8055, 0.0804, 0.7813], ["O", 0.3797, 0.971, 0.9278], ["In", 0.1654, 0.1699, 0.9414], ["O", 0.8154, 0.1769, 0.6012], ["O", 0.6181, 0.0535, 0.7077], ["O", 0.0637, 0.776, 0.8756]]}, "definitions": "The barrier for holes is the channel's valence edge less the insulator's, and that for electrons is the insulator's conduction edge less the channel's. By our own rule, the glass's valence edge passes over one filled level for every 20 anions, which in oxides usually puts it 0.2 to 0.7 eV under the highest, and with nitrogen can put it further. Its conduction edge passes over up to as many empty levels that are spread over fewer than ten atoms.", "run_times": ["r²SCAN and HSE06 on the channel's crystal (4 atoms): 11 s on 16 vCPUs (Intel Xeon).", "melt, quench and vibrations of the glass with PET-MAD, 6 runs (121 atoms): 1,505 to 3,036 s each on 4 vCPUs (AMD EPYC, Intel Xeon).", "r²SCAN relaxation of the glass in the DFT code, 6 runs (121 atoms): 483 to 802 s each on 16 vCPUs (AMD EPYC, Intel Xeon).", "levels of the glass in the DFT code, once with HSE06 and twice with dielectric-dependent PBE0, 6 runs (121 atoms): 249 to 633 s each on 16 vCPUs (AMD EPYC, Intel Xeon).", "melt and quench of the insulator on the channel with PET-MAD, 10 runs (298 atoms): 911 to 1,715 s each on 16 vCPUs (AMD EPYC, Intel Xeon).", "r²SCAN relaxation of the stack in the DFT code, 10 runs (388 atoms): 369 to 1,154 s each on 16 vCPUs (AMD EPYC, Intel Xeon)."]}